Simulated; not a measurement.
{"formula": "MnFe", "space_group": "P4/mmm", "property": "electric field gradients and quadrupole couplings", "method": {"name": "r²SCAN", "program": "dft", "known_error": "In our tests on 74 crystals, none a known magnet or with a U, 83 quadrupole couplings lay typically 10% from the measured ones, but small ones can be far off, and in four salts with nearly degenerate d orbitals Fe's Mössbauer splittings were mostly 1.6 to 3 times too large."}, "notes": ["The gradients are for atoms at rest. Vzz is the tensor's principal value of largest size. A coupling is the size of eQVzz/h, for the isotope's tabulated quadrupole moment Q (Stone, IAEA, INDC(NDS)-0833, 2021).", "The remaining notes are on the crystal's structure and ground state.", "r²SCAN puts the magnetic metals Cr, Fe and Co too low in energy beside many of their compounds, so one that has been made can seem unstable, most of all where that element is among its competing phases.", "r²SCAN can give a metal moments that are too large, or that the real one lacks, and can choose the wrong order.", "r²SCAN's large moments on Mn made several metals' volumes over 5% too large in our tests."], "caution": "Some of these results are doubtful; see the notes after them.", "structure": {"cell": {"a": 2.505, "c": 4.043}, "sites": [["Mn", "1a", 0, 0, 0], ["Fe", "1d", 0.5, 0.5, 0.5]], "relaxed_in": "r²SCAN", "starting_structure": "a calculated one from the Alexandria database"}, "values": {"sites": {"Mn": {"Vzz_1e21_V_per_m2": -4.78, "asymmetry": 0.0, "Vzz_axis": "along c", "isotope": "55Mn", "quadrupole_coupling_size_MHz": 38.1, "highest_NQR_line_MHz": 11.4}, "Fe": {"Vzz_1e21_V_per_m2": 2.22, "asymmetry": 0.0}}}, "ground_state": {"method": "r²SCAN", "program": "dft", "energy_above_hull_meV_per_atom": 62, "magnetic_order": "ferrimagnetic"}, "notes_on_the_results": {"notes": ["By Löwdin's projections, Mn's d orbitals hold 5.73 electrons, and dxy + dx²−y² − (dxz + dyz)/2 − dz² is −0.03, with z along the axis of Vzz. These counts move charge from anions to cations, so they compare only between sites with like neighbours, and to about 0.03 electron. A positive imbalance makes Vzz more positive, but uneven p orbitals, which aren't counted, often outweigh it.", "At Fe, a coarser mesh of k-points may change the gradient by up to a quarter, or by 0.04 × 10²¹ V/m² where it is small.", "The gradients are those of the magnetic state, whose order, uneven filling of the orbitals or slight distortion can give a site a gradient or an asymmetry that the structure's symmetry forbids. Where it makes a site's atoms differ, the largest is given. Vzz runs from −4.78 to −1.06 at Mn. An NQR line leaves out the hyperfine field of that order, which would split it."]}, "run_times": {"this_property": ["r²SCAN single point with electric field gradients, 2 runs (8 atoms, spin-polarised): 38 s (1,792 k-points) and 98 s (3,840 k-points) on 16 vCPUs (AMD EPYC).", "r²SCAN single point (8 atoms, 1,944 k-points, spin-polarised): 73 s on 16 vCPUs (AMD EPYC).", "Together these used 56 vCPU-minutes."]}}